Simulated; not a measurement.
{"formula": "CaIr2Ge2", "space_group": "P4/nmm", "property": "orbital make-up of the electronic states", "method": {"name": "r²SCAN, with Löwdin's projections of the states", "program": "our DFT code", "known_error": "In our tests on 61 crystals, our DFT code and VASP agreed within 0.05 eV on a centre and 1 point on a share nine times in ten, but another choice of orbitals often changes a share by 10 to 60% of itself, and typically moves a centre by 0.1 eV, or by 0.3 for an early metal's d and 0.7 for a metal's p."}, "notes": ["Our DFT code projects the states on free atoms' orbitals, made orthogonal by Löwdin's method, and our own script averages over energy, so counts and shares are approximate.", "A shell's centre is the mean energy of the middle 80% of its filled states, over all its element's atoms, and its marks are the means around their 10% and 90% points. Its count includes its share of the bonds, so a formally empty shell has one too.", "Energies are from the Fermi level, and states are counted down to −12 eV, or −17 for Ge 4s and Ge 4p. A shell may have gaps between its marks, so its centre is a mean and needn't be a level. Weight in a distant band can pull a mark far out, and the centre too.", "Densities of states are of both spins, and are converged to about 5%, except beside narrow peaks and in dips. Those at the Fermi level are averaged over about 0.1 eV, so beside a steep edge they take in its tail.", "The rest of the states lies in shells that aren't named, such as most elements' outer s, or in no orbital, as between the atoms. Most metals' empty p shells aren't projected on, so their neighbours' counts and shares take in part of that weight.", "The empty d shell of Ca is projected on for the shares, and not for the counts.", "The d shell of Ca is wide enough to take in part of the neighbours' states, so its weight at the Fermi level can be too high.", "These states are calculated without spin–orbit coupling, which would split Ir 5d."], "caution": "The crystal's structure or ground state is in some doubt; see the notes after the results.", "values": {"filled_shells": {"Ir 5d": {"electrons_per_atom": 8.2, "centre_eV": -3.08, "lower_mark_eV": -5.5, "upper_mark_eV": -1.3}, "Ge 4s": {"electrons_per_atom": 1.5, "centre_eV": -9.55, "lower_mark_eV": -11.3, "upper_mark_eV": -3.9}, "Ge 4p": {"electrons_per_atom": 2.9, "centre_eV": -4.18, "lower_mark_eV": -6.8, "upper_mark_eV": -1.0}}, "states_at_the_fermi_level_per_eV_per_atom": 0.4, "mean_states_per_eV_per_atom_in_ranges_from_the_fermi_level": {"−1.5 to 0 eV": 0.43, "−0.3 to 0 eV": 0.4, "0 to 0.3 eV": 0.48, "0 to 1.5 eV": 0.44}, "shares_at_the_fermi_level_percent": {"Ir 5d": 39, "Ge 4p": 32, "Ca 3d": 15, "Ge 4s": 5, "the rest": 9}, "states_at_the_fermi_level_per_eV_per_atom_of_its_element": {"Ca 3d": 0.29, "Ir 5d": 0.39, "Ge 4s": 0.048, "Ge 4p": 0.32}}, "structure": {"origin_choice": 2, "cell": {"a": 4.202, "c": 10.18}, "sites": [["Ca", "2c", 0.25, 0.25, 0.2479], ["Ir", "2a", 0.75, 0.25, 0], ["Ir", "2c", 0.25, 0.25, 0.6289], ["Ge", "2b", 0.75, 0.25, 0.5], ["Ge", "2c", 0.25, 0.25, 0.871]], "relaxed_in": "r²SCAN", "starting_structure": "a calculated one from the Alexandria database"}, "ground_state": {"method": "r²SCAN", "program": "our DFT code", "energy_above_hull_meV_per_atom": 41, "magnetic_order": "none"}, "notes_on_the_results": {"notes": ["Within 1.5 eV of the Fermi level the density of states, per eV and atom and averaged over about 0.1 eV, is highest (0.68) at +1.35 eV. Within 1.5 eV of the Fermi level it is lowest (0.31) at +0.80 eV.", "The remaining notes are on the crystal's structure and ground state.", "The crystal lies 41 meV per atom above another structure of this formula, one from the Materials Project in space group I4/mmm."]}, "run_times": {"this_property": ["Our DFT code, r²SCAN single point with density of states, 2 runs (10 atoms, 324 k-points, 1,792-point k-mesh for the density of states): 11 to 19 s each on 16 vCPUs.", "Of these, the runs added for the analysis of the shells (methods run: r²SCAN) used 2.9 vCPU-minutes.", "Of these, the runs added for the analysis of the Fermi level (methods run: r²SCAN) used 5.1 vCPU-minutes.", "A calculation may also rest on runs that weren't added for it."]}}